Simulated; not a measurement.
{"formula": "MgTiIrAl", "space_group": "F-43m", "property": "point defect", "of": {"defect": "Ga on Al's site"}, "method": {"name": "r²SCAN supercell at one k-point, searched from several starting structures in PBEsol, corrected for its size, and set against HSE06's band edges", "program": "VASP 6.6.1, with our DFT code for the band edges and the permittivity, and pydefect 0.10.1 for the correction"}, "notes": ["An electron that might trap itself beside it wasn't sought. Only the nearest neighbours are listed, so longer bonds may be left out.", "The remaining notes are on the crystal's structure and ground state.", "In an intermetallic compound, boride, carbide or silicide of a transition metal, the gap in r²SCAN can be too wide as well as too narrow."], "structure": {"cell": {"a": 6.215}, "sites": [["Mg", "4a", 0, 0, 0], ["Ti", "4c", 0.25, 0.25, 0.25], ["Ir", "4b", 0.5, 0.5, 0.5], ["Al", "4d", 0.75, 0.75, 0.75]], "relaxed_in": "r²SCAN", "starting_structure": "a calculated one from the Open Quantum Materials Database"}, "values": {"host_band_gap_eV": 1.62, "stable_charges": [0], "transition_levels": [], "formation_energy_with_fermi_level_at_valence_band_top_eV": {"0": 0.03}, "formation_energy_with_fermi_level_in_mid_gap_eV": 0.03, "growth_for_these_energies": {"favours_the_defect": "most", "chemical_potentials_from_elements_at_0_K_eV": {"Ga": -0.54, "Al": -0.76}, "in_equilibrium_with": ["the phases into which the crystal would decompose, in its place", "solid Mg₂IrAl from Alexandria", "solid Mg₂IrGa from Alexandria"]}}, "ground_state": {"method": "r²SCAN", "program": "our DFT code", "energy_above_hull_meV_per_atom": 7, "magnetic_order": "none"}, "notes_on_the_results": {"notes": ["Charges from +2 to −2 were calculated, in a supercell of 52 atoms whose images lie 9.8 Å apart. There, at one mean-value k-point, away from Γ, VASP relaxed 15 defect structures with PBEsol, and then, with r²SCAN, the best at each charge that the defect held. A relaxation stops, often at its first step in the second functional, once it is predicted to gain under 4 meV more in the first or 8 meV in the second, and that gain is counted. One that runs out of steps may have up to 50 meV left. The size correction (after Kumagai and Oba) uses a static permittivity of 36.", "Aligned by the mean electrostatic potential, HSE06's valence-band top lies 0.18 eV below r²SCAN's, and its conduction-band bottom 0.32 eV above r²SCAN's, whose gap is 1.12 eV with the supercell's settings. These values leave out spin–orbit coupling, which narrows the ground state's gap by 0.07 eV. Unless it is said below, a deep level stays put while those edges move, so its depth changes by that edge's shift.", "The defect is neutral at every Fermi level, with no level in the gap.", "At a charge of 0, it has 4 Mg at 2.67 Å, 4 Ir at 2.72 Å and 6 Ti at 3.11 Å, where Al had 4 Mg at 2.69 Å, 4 Ir at 2.69 Å and 6 Ti at 3.11 Å.", "These energies put the crystal 7 meV per atom above its competing phases of other formulas, which is within the functional's error, so it is taken as level with them, which narrows the chemical potentials' range or fixes them."], "on_the_method": {"known_error": "This sort of defect wasn't checked systematically, but donors' levels deeper than 0.1 eV were 0.4 eV from measured ones on average, and anion vacancies' 0.6 eV; formation energies were 0.5 eV off for Schottky and Frenkel pairs, nearly all in halides, and a like calculation of neutral oxygen vacancies was 0.8 eV off."}}, "run_times": {"this_property": ["Our DFT code, r²SCAN single point (4 atoms, 6×6×6 k-mesh): 4 s on 4 vCPUs (Intel Xeon).", "Our DFT code, HSE06 single point with band energies (4 atoms, 6×6×6 k-mesh, bands at 2 k-points): 13 s on 16 vCPUs (Intel Xeon).", "Our DFT code, r²SCAN single point with band energies (4 atoms, 7×7×7 k-mesh, bands at 4 k-points): 5 s on 4 vCPUs (Intel Xeon).", "Our DFT code, r²SCAN DFPT Γ-point phonons, permittivity and Born charges with their ground state (4 atoms, 7×7×7 k-mesh, further k-points of its own for the field's response): 17 s on 4 vCPUs (Intel Xeon).", "pydefect, finite-size charge corrections, 12 runs: 2 to 3 s each on 4 vCPUs (Intel Xeon), summing to 25 s.", "Its runs, timed or not, include those on the perfect crystal, and any on an element, but not those behind its hull of competing phases."]}}